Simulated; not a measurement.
{"formula": "La3InN", "space_group": "Pm-3m", "property": "pair of antisites", "of": {"defect": "In and La on each other's sites", "charge": 0}, "method": {"name": "r²SCAN+rVV10 supercell, relaxed in a fixed cell", "program": "dft", "known_error": "It wasn't checked against measurement; in our tests larger cells changed it by up to 0.52 eV, and may change it by more where the two atoms aren't neighbours or leave their sites."}, "notes": ["Two nearby atoms of unlike elements, from among In and La, were exchanged in a supercell of 50 atoms that repeats every 11.4 Å, and all atoms were relaxed in the fixed cell."], "values": {"energy_to_exchange_two_nearby_atoms_eV": 4.41}, "structure": {"cell": {"a": 5.118}, "sites": [["La", "3c", 0, 0.5, 0.5], ["In", "1a", 0, 0, 0], ["N", "1b", 0.5, 0.5, 0.5]], "relaxed_in": "r²SCAN+rVV10", "starting_structure": "a measured one from the Crystallography Open Database"}, "ground_state": {"method": "r²SCAN+rVV10", "program": "dft", "energy_above_hull_meV_per_atom": 0, "magnetic_order": "none"}, "notes_on_the_results": {"notes": ["The pair is In–La (3.62 Å), whose exchange takes 4.41 eV.", "The mean distance to the atoms that were nearest to each site goes from 3.62 to 3.60 Å with La on In's site (11 La and 1 In, which end at 3.22 to 3.96 Å) and from 2.56 to 2.76 Å with In on La's site (2 N, which end at 2.56 to 2.96 Å). Those atoms are each site's nearest before the swap, and needn't be so afterwards.", "A learned potential (PET-OMat) gave DFT its first guess, and found no other low minimum by pushing the atoms around this pair, leaving aside any in which it goes back."]}, "run_times": {"this_property": ["The learned potential PET-OMat, relaxations of a supercell with an antisite pair (50 atoms, 1 defect position): 20 s on 16 vCPUs (Intel Xeon).", "r²SCAN+rVV10 relaxation in a fixed cell, 2 runs (50 atoms, 18 k-points): 1.9 min (4 steps) and 3.4 min (9 steps) on 16 vCPUs (AMD EPYC).", "r²SCAN+rVV10 single point, 2 runs: 23 s (5 atoms, 1,200 k-points) and 6.6 min (50 atoms, 120 k-points) on 16 vCPUs (AMD EPYC).", "r²SCAN+rVV10 single point (5 atoms, 180 k-points): 17 s on 4 vCPUs (AMD EPYC).", "Together these used 3.4 vCPU-hours.", "Its runs, timed or not, include those on the perfect crystal."]}}